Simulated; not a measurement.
{"formula": "Ba3SnTeS4", "space_group": "Cmcm", "property": "point defect", "of": {"defect": "Sn on Ba's site", "site_is_one_of": [["Ba", "4c", 0, 0.0498, 0.25], ["Ba", "8f", 0, 0.3456, 0.0164]]}, "method": {"name": "HSE06 supercell at one k-point, with the atoms held where r²SCAN+rVV10 left them after a search in PBEsol, and corrected for its size", "program": "VASP 6.6.1, with our DFT code for the band gap and the permittivities, and pydefect 0.10.1 for the correction"}, "notes": ["Charges from +2 to 0 were calculated, in a supercell of 54 atoms whose images lie 9.8 Å apart. There, at one mean-value k-point, away from Γ, VASP relaxed twelve defect structures with PBEsol, and then, with r²SCAN+rVV10, the best at each charge that the defect held. A relaxation stops, often at its first step in the second functional, once it is predicted to gain under 4 meV more in the first or 8 meV in the second, and that gain is counted. One that runs out of steps may have up to 50 meV left. The size correction (after Kumagai and Oba) uses a static permittivity of 13 to 27 by axis.", "Only the nearest neighbours are listed, so longer bonds may be left out.", "The remaining notes are on the crystal's structure and ground state.", "The gap in r²SCAN+rVV10 is typically 20 to 30% too narrow, by our tests.", "With spin–orbit coupling a gap in r²SCAN+rVV10 is usually too narrow, so it needn't be nearer the real one than the gap without."], "caution": "Some of these results are doubtful; see the notes after them.", "values": {"host_band_gap_eV": 2.76, "stable_charges": [2, 1, 0], "further_charges_may_be_stable": true, "transition_levels": [{"charges": "+2/+1", "above_valence_band_eV": 0.27, "below_conduction_band_eV": 2.49}, {"charges": "+1/0", "above_valence_band_eV": 0.38, "below_conduction_band_eV": 2.38}]}, "structure": {"cell": {"a": 6.968, "b": 16.442, "c": 9.795}, "sites": [["Ba", "4c", 0, 0.0498, 0.25], ["Ba", "8f", 0, 0.3456, 0.0164], ["Sn", "4c", 0, 0.8162, 0.25], ["Te", "4c", 0, 0.504, 0.25], ["S", "8f", 0, 0.1068, 0.5475], ["S", "8g", 0.2264, 0.2313, 0.25]], "relaxed_in": "r²SCAN+rVV10", "starting_structure": "a calculated one from the Open Quantum Materials Database"}, "ground_state": {"method": "r²SCAN+rVV10", "program": "our DFT code", "energy_above_hull_meV_per_atom": 10, "magnetic_order": "none"}, "notes_on_the_results": {"notes": ["From another starting structure this defect rearranged the whole cell, so a lower form exists, its energies are upper limits, and its levels may be wrong.", "VASP then ran HSE06 on three of the defect's structures and on the perfect cell, with the atoms held. Those are the states that were stable in r²SCAN or might become so, and the hybrid hasn't tested any other charge. The valence-band top is the perfect cell's highest level, moved by r²SCAN's step from its k-point to the true top, and the gap of 2.8 eV is HSE06's by our DFT code. These values leave out spin–orbit coupling, which narrows the ground state's gap by 0.13 eV.", "As the Fermi level rises through the gap, the defect's charge goes from +2 to +1, then 0. (+2/+1) lies 0.27 eV above the valence-band top and 2.49 eV below the conduction-band bottom. (+1/0) lies 0.38 eV above the valence-band top and 2.38 eV below the conduction-band bottom. No negative state was found to be stable in the gap.", "Counting from the valence-band top, the study from r²SCAN+rVV10's energies, in the same gap, has (+2/+1) at 0.10 eV; (+1/0) at 0.39 eV.", "At a charge of +2, it has 2 S at 2.57 Å and 2 Te at 2.77 Å, where Ba had 6 S at 3.06 to 3.37 Å and 2 Te at 3.56 Å (of which 4 S are now 3.26 to 4.36 Å away), and lies 0.8 Å off the site, and 2 Te atoms have moved 0.7 Å towards the defect's site. At a charge of +1, with one unpaired electron and 88% of the atoms' spin on two Te and one Sn, it has 4 S at 2.68 to 3.26 Å and 2 Te at 3.06 Å, where Ba had 6 S at 3.06 to 3.37 Å and 2 Te at 3.56 Å (of which 2 S are now 3.96 to 3.99 Å away), and lies 0.5 Å off the site. At a charge of 0, it has 4 S at 2.75 to 3.14 Å and 2 Te at 3.13 to 3.58 Å, where Ba had 6 S at 3.06 to 3.37 Å and 2 Te at 3.56 Å (of which 2 S are now 3.62 to 3.86 Å away), and lies 0.4 Å off the site.", "At a charge of +2 at least one starting structure didn't settle, or rearranged the whole cell, and is left out. It didn't settle on every site, so a lower one may have been missed. No run was made at a negative charge, since the search stops where PBEsol shows no level of the defect's own for more electrons, so such a state isn't ruled out. That near the valence-band top, and at so high a charge, (+2/+1) may not lie in the gap at all, given the error of the correction for the cell's size.", "The charge +1 is stable by only 0.05 eV, which is within this method's error, so it may not be stable at all. In the study in r²SCAN, the last hole at a charge of +2 and +1 is bound hardly more deeply, if at all, than one that traps itself in the perfect crystal, which gains 0.34 eV with its self-interaction avoided. So it may belong or pass to the host, and those charges may not be stable. HSE06 often makes so wide a gap too narrow, by a few tenths of an eV or, in the widest, by over 2 eV, so levels may lie further from one edge or both than is given, and one just inside the true gap may be missed."], "on_the_method": {"known_error": "This sort of defect wasn't checked systematically, but donors' levels deeper than 0.1 eV were 0.3 eV from measured ones on average, and anion vacancies' 0.5 eV."}}, "run_times": {"this_property": ["Our DFT code, r²SCAN single point, 2 runs (18 atoms): 21 s (72 k-points) and 22 s (24 k-points) on 4 vCPUs (AMD EPYC).", "Our DFT code, r²SCAN single point with band energies (18 atoms, 24 k-points, bands at 49 k-points): 18 s on 16 vCPUs (AMD EPYC).", "Our DFT code, r²SCAN single point with band energies (18 atoms, 24 k-points, bands at 8 k-points): 21 s on 4 vCPUs (AMD EPYC).", "Our DFT code, HSE06 single point (18 atoms, 32 k-points): 1.9 min on 32 vCPUs (Intel Xeon).", "Our DFT code, r²SCAN single point with band energies (18 atoms, 45 k-points, bands at 4 k-points): 22 s on 4 vCPUs (Intel Xeon).", "Our DFT code, r²SCAN DFPT Γ-point phonons, permittivity and Born charges with their ground state (18 atoms, 36 k-points, further k-points of its own for the field's response): 56 s on 16 vCPUs (AMD EPYC).", "Our DFT code, r²SCAN DFPT Γ-point phonons with their ground state (18 atoms, 120 k-points): 73 s on 16 vCPUs (AMD EPYC).", "pydefect, finite-size charge corrections, 11 runs: 2 to 4 s each on 4 vCPUs, summing to 32 s.", "Its runs, timed or not, include those on the perfect crystal, and the semilocal search for the defect's structures."]}}